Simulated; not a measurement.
{"formula": "GaSe", "space_group": "P-6m2", "property": "surface energy and band edges", "of": {"face": "(0 0 0 1)", "terminations": ["Se, with Ga at 1.16 Å beneath it as cut", "Se, with Ga at 1.16 Å beneath it as cut"]}, "method": {"name": "r²SCAN+rVV10 on a slab, with HSE06 for the band edges that are marked so", "program": "dft", "known_error": "In our tests on ten faces, ionisation energies were on average 0.4 eV off in HSE06 and 0.8 in r²SCAN, and up to 1.1 and 1.7 too low (MgO), and seven faces' affinities 0.3 and 0.4 eV off on average, and up to 0.9 and 1.2; the surface energy is untested."}, "notes": ["Layers, chains or molecules can stay where they began, with forces under the limit, so the outer atoms' moves are unsure.", "The cut breaks no bond between nearest neighbours.", "The slab's two sides end in the same planes, but their atoms may lie differently, so its energy and stress are their means, and any pair of numbers has one for each.", "The slab is bare and stoichiometric. A learned potential (PET-OMat) chose its cut, and r²SCAN+rVV10 relaxed it from the crystal's own positions, with its middle held. A reconstruction may have been missed.", "The remaining notes are on the crystal's structure and ground state.", "The gap in r²SCAN+rVV10 is typically 20 to 30% too narrow, by our tests."], "structure": {"cell": {"a": 3.755, "c": 16.06}, "sites": [["Ga", "2g", 0, 0, 0.0757], ["Ga", "2h", "1/3", "2/3", 0.4243], ["Se", "2g", 0, 0, 0.3523], ["Se", "2i", "2/3", "1/3", 0.1478]], "relaxed_in": "r²SCAN+rVV10", "starting_structure": "a measured one from the Crystallography Open Database", "slab": {"atoms": 16, "thickness_A": 32.1, "surface_cell": {"a": 3.76, "b": 3.76, "gamma": 120.0}}}, "values": {"mean_surface_energy_J_per_m2": 0.13, "cleavage_energy_meV_per_A2": 16.0, "ionisation_energy_eV": [5.27, 5.29], "electron_affinity_eV": [3.85, 3.86], "ionisation_energy_hse06_eV": [5.49, 5.51], "electron_affinity_hse06_eV": [3.65, 3.66], "mean_tensile_surface_stress_averaged_over_directions_N_per_m": 0.1, "outer_atoms_move_out_from_slab_middle_A": [{"Se": 0.0}, {"Se": 0.0}]}, "measured": ["Measured on GaSe (phase not stated): electron affinity 3.35 eV.", "Measured on GaSe (P-6m2): ionisation energy 5.4 eV (ultraviolet photoemission in ultrahigh vacuum)."], "ground_state": {"method": "r²SCAN+rVV10", "program": "dft", "energy_above_hull_meV_per_atom": 0, "magnetic_order": "none"}, "run_times": {"this_property": ["The learned potential PET-OMat, first guess at the structure, which DFT may not use (8 atoms): 8 s on 4 vCPUs (Intel Xeon).", "The learned potential PET-OMat, screening and relaxations of candidate slabs (at most 128 atoms, 14 faces): 4.5 min on 16 vCPUs (Intel Xeon).", "r²SCAN+rVV10 single point, 4 runs: from 6 s (8 atoms, 16 k-points, cell with vacuum) to 16 s (16 atoms, 36 k-points, cell with vacuum) on 4 vCPUs, summing to 38 s.", "r²SCAN+rVV10 relaxation in a fixed cell (8 atoms, 25 k-points, cell with vacuum, 2 steps): 7 s on 4 vCPUs (AMD EPYC 9R45).", "r²SCAN+rVV10 relaxation in a fixed cell (16 atoms, 25 k-points, cell with vacuum, 2 steps): 8 s on 16 vCPUs (AMD EPYC).", "r²SCAN+rVV10 single point with band energies (16 atoms, 36 k-points, bands at 16 k-points, cell with vacuum): 15 s on 16 vCPUs (AMD EPYC).", "r²SCAN+rVV10 single point with band energies, 2 runs (8 atoms, bands at 1 k-point): 7 s (72 k-points) and 8 s (98 k-points) on 4 vCPUs (AMD EPYC).", "HSE06 single point with band energies (8 atoms, 98 k-points, bands at 3 k-points): 43 s on 16 vCPUs (AMD EPYC).", "HSE06 single point (8 atoms, 16 k-points, cell with vacuum): 23 s on 16 vCPUs (AMD EPYC).", "Together these used 1.7 vCPU-hours."]}}